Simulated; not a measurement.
{"formula": "Ba2LaFe2O7", "space_group": "I4/mmm", "property": "relaxed structure and formation energy", "method": {"name": "r²SCAN+U (U = 2.5 eV on Fe)", "program": "dft", "known_error": "On oxides and halides with a U in our tests, it missed measured formation enthalpies by 0.03 eV per atom and volumes by 1% on average. Its competing phases and elements may have used any of our builds. Put on one zero, their energies agreed within 0.13 meV per atom in nine of ten, but about one magnetic run in fifty ended in another state."}, "notes": ["A learned potential took the relaxation's first steps, and DFT finished it. No distortion of lower symmetry was looked for, except any that an order of spins or orbitals brings, so the crystal may be unstable against one.", "The hull is built from a list of measured and predicted phases of these elements, in the same method. Most of those were relaxed by a learned potential and then loosely by DFT, which in a few left the potential's cell as it was.", "The energies of the metals with a U, and of O₂, F₂ and Cl₂, each have a shift that is fitted to measured formation enthalpies.", "The states at the Fermi level are averaged over about 0.1 eV.", "A label such as O1 counts that element's sites, in the structure's order.", "The formation energy is relative to bcc Ba, double hcp La, Fe's fitted energy and O₂'s fitted energy.", "Our list of phases has no other structure of this formula, so none was compared.", "r²SCAN+U can choose the wrong magnetic order, or give one to a crystal that really has none."], "caution": "Some of these results are doubtful; see the notes after them.", "values": {"formation_energy_eV_per_atom": -2.603, "energy_above_hull_meV_per_atom": 10, "band_gap_eV": 0.0, "states_at_fermi_level_per_eV_per_atom": 0.07, "unenhanced_sommerfeld_coefficient_mJ_per_K2_per_mol_of_atoms": 0.17, "density_g_per_cm3": 6.43, "volume_Å3_per_atom": 13.71, "magnetic_order": "ferromagnetic", "kind_of_order_is_decided_in_this_method": false, "net_moment_μB_per_formula_unit": 9.0, "dimensions_of_bonding": 3, "is_polar": false, "nearest_neighbours_Å": {"Fe–O": 1.95, "La–O": 2.68, "Ba–O": 2.75}, "neighbours": {"Ba": "9 O (1 at 2.75, 4 at 2.80 and 4 at 2.82 Å)", "La": "12 O (8 at 2.68 and 4 at 2.80 Å) [LaO₁₂ cuboctahedron]", "Fe": "6 O (1 at 1.95, 1 at 1.97 and 4 at 1.99 Å) [FeO₆ octahedron, angles 85 to 95°]", "O1": "2 Fe at 1.97 Å (180° apart) and 4 La at 2.80 Å", "O2": "1 Fe at 1.95 Å and 5 Ba (1 at 2.75 and 4 at 2.80 Å)", "O3": "2 Fe at 1.99 Å (171° apart), 2 La at 2.68 Å and 2 Ba at 2.82 Å"}, "shortest_distances_of_other_pairs_Å": {"Ba–Fe": 3.35, "La–Fe": 3.42, "Ba–La": 3.81, "Fe–Fe": 3.93, "Ba–Ba": 3.96, "La–La": 3.96}, "lowest_mixture_of_other_formulas": [{"formula": "BaLa2Fe2O7", "space_group": "I4/mmm", "share_of_atoms": 0.5, "formation_energy_eV_per_atom": -2.886, "structure_is_from": "the Materials Project"}, {"formula": "Ba2FeO4", "space_group": "I4/mmm", "share_of_atoms": 0.292, "formation_energy_eV_per_atom": -2.434, "structure_is_by_analogy": true}, {"formula": "BaFeO3", "space_group": "R3m", "share_of_atoms": 0.208, "formation_energy_eV_per_atom": -2.208}], "energy_above_that_mixture_meV_per_atom": 10}, "structure": {"cell": {"a": 3.963, "c": 20.947}, "sites": [["Ba", "4e", 0, 0, 0.1818], ["La", "2a", 0, 0, 0], ["Fe", "4e", 0, 0, 0.4062], ["O", "2b", 0, 0, 0.5], ["O", "4e", 0, 0, 0.3131], ["O", "8g", 0, 0.5, 0.0862]], "relaxed_in": "r²SCAN+U (U = 2.5 eV on Fe)", "before_relaxation": {"source": "a guess, made by putting other elements into another crystal's structure, and relaxing or resizing it with learned potentials", "space_group": "I4/mmm", "cell": {"a": 3.946, "c": 20.853}, "sites": [["Ba", "4e", 0, 0, 0.1817], ["La", "2a", 0, 0, 0], ["Fe", "4e", 0, 0, 0.4066], ["O", "2b", 0, 0, 0.5], ["O", "4e", 0, 0, 0.314], ["O", "8g", 0, 0.5, 0.0862]]}}, "notes_on_the_results": {"notes": ["Another state ties with parallel spins, which are shown by convention.", "Through its 9 O, Ba shares faces with 4 Ba, 1 La and 4 Fe, edges with 4 Ba, and corners with 4 Ba, 4 La and 1 Fe. Through its 12 O, La shares faces with 2 Ba, 4 La and 8 Fe, and corners with 8 Ba and 4 La. Through its 6 O, Fe shares faces with 4 Ba and 4 La, and corners with 1 Ba and 5 Fe (Fe–O–Fe 171 to 180°).", "The Ba₂FeO₄ in the mixture lies 25 meV per atom below a measured form, which is in space group P2_1/c (COD 4318033).", "The relaxed crystal is itself among the listed phases, one built by analogy with a form of Ba₂LaMn₂O₇.", "The magnetic order is undecided, since the lowest states are too close to rank with confidence.", "Occupations of the d shells' natural orbitals, out of 1 for each spin, with U = 2.5 eV on Fe: Fe, majority 1.00 × 3, 0.95, 0.93 and minority 0.29, 0.25, 0.13 × 2, 0.11.", "The electrons with a U may settle in several states, and this is the lowest that a search found in this cell.", "The crystal comes out as a metal with its U, which suits insulators: a U favours moments, and an order of charges or orbitals that would open a gap can be missed."]}, "run_times": {"relaxation_and_ground_state": ["The learned potential PET-OMat, first guess at the structure, which DFT may not use (12 atoms): 7 s on 4 vCPUs (Intel Xeon).", "r²SCAN+U single point, 8 runs (12 atoms, spin-polarised): from 8 s (49 k-points, light settings) to 19 s (243 k-points, light settings) on 4 vCPUs (AMD EPYC), summing to 1.7 min.", "r²SCAN+U single point, 10 runs (spin-polarised): from 9 s (24 atoms, 100 k-points, light settings) to 30 s (24 atoms, 400 k-points) on 16 vCPUs (AMD EPYC), summing to 2.4 min.", "r²SCAN+U search for the lowest filling of the orbitals, 2 runs (12 atoms, 25 k-points, spin-polarised, light settings): 7 to 42 s each on 4 vCPUs (AMD EPYC).", "r²SCAN+U relaxation, 2 runs (spin-polarised): 12 s (12 atoms, 256 k-points, 5 steps) and 45 s (24 atoms, 128 k-points, 6 steps) on 16 vCPUs (AMD EPYC).", "r²SCAN+U single point (12 atoms, 243 k-points, light settings): 15 s on 4 vCPUs (AMD EPYC).", "r²SCAN+U single point with band energies, 2 runs (12 atoms, 800 k-points, spin-polarised): 17 s (bands at 17 k-points) and 22 s (bands at 157 k-points) on 16 vCPUs (AMD EPYC).", "Together these used 75 vCPU-minutes."]}}